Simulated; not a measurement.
{"formula": "TlCuSe2", "space_group": "I-42d", "property": "relaxed structure and ground state", "method": {"name": "BLYP", "program": "dft", "in_general": "The crystal is relaxed with density functional theory in a plane-wave PAW code, using BLYP, a GGA functional, with spin. DFT starts from a learned potential's guess (PET-MAD or PET-OMat) where that lies near the starting structure, and from the starting structure too where the guess goes far. A few collinear magnetic orders are tried wherever a moment survives, and the relaxation keeps the starting symmetry unless such an order lowers it. All this is at 0 K, for perfectly ordered crystals, without zero-point energy, spin–orbit coupling, a Hubbard U or long-range dispersion forces."}, "structure": {"cell": {"a": 6.114, "c": 12.315}, "sites": [["Tl", "4a", 0, 0, 0], ["Cu", "4b", 0, 0, 0.5], ["Se", "8d", 0.2993, 0.25, 0.125]], "relaxed_in": "BLYP", "starting_structure": "a measured one from the Crystallography Open Database", "before_relaxation": {"space_group": "I-42d", "cell": {"a": 5.844, "c": 11.623}, "sites": [["Tl", "4a", 0, 0, 0], ["Cu", "4b", 0, 0, 0.5], ["Se", "8d", 0.27, 0.25, 0.125]]}}, "values": {"volume_Å3_per_atom": 28.77, "density_g_per_cm3": 6.14, "formation_energy_eV_per_atom": -0.272, "band_gap_eV": 0.0, "magnetic_order": "none"}, "measured": ["Measured at an unlisted temperature: a = 5.844 Å and c = 11.623 Å (Hahn et al., Zeitschrift für anorganische und allgemeine Chemie 271, 153, 1953; COD 1542209). The relaxed volume is 16.0% larger. In the measured cell, the relaxed fractional coordinates put every atom within 0.18 Å of its measured place."], "notes_on_the_results": {"notes": ["Relaxed TlCuSe₂: space group I-42d, 8 atoms in the primitive cell, 28.77 Å³ per atom, 6.14 g/cm³", "Neighbours: Tl has 4 Se at 2.84 Å [TlSe₄ tetrahedron, angles 107 to 114°]. Cu has 4 Se at 2.49 Å [CuSe₄ tetrahedron, angles 104 to 112°]. Se has 2 Cu at 2.49 Å (121° apart) and 2 Tl at 2.84 Å.", "DFT ends in this structure both from the starting structure and from a learned potential's guess.", "Formation energy: −0.272 eV per atom, from hcp Tl (space group P6_3/mmc), fcc Cu (space group Fm-3m) and trigonal Se (space group P3_121).", "Magnetism: no moments. No lower state came from starting with parallel spins.", "Band gap (BLYP): none, as the valence and conduction bands overlap, by at least 0.16 eV. The density of states at the Fermi level, averaged over about 0.1 eV, is 0.17 per eV per atom."]}, "run_times": {"this_calculation": ["BLYP single point, 6 runs (8 atoms): from 6 s (147 k-points, light settings) to 19 s (147 k-points, spin-polarised, light settings) on 4 vCPUs, summing to 65 s.", "BLYP relaxation, 3 runs (8 atoms): from 7 s (75 k-points, 2 steps) to 17 s (200 k-points, 6 steps) on 4 vCPUs (AMD EPYC), summing to 33 s.", "BLYP single point with band energies, 3 runs (8 atoms, 200 k-points): from 9 s (bands at 15 k-points) to 24 s (bands at 112 k-points) on 4 vCPUs (AMD EPYC), summing to 43 s.", "BLYP single point with band energies (8 atoms, 200 k-points, bands at 301 k-points): 14 s on 16 vCPUs (AMD EPYC).", "Together these used 13 vCPU-minutes."]}}